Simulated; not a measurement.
{"formula": "K2CaTiO4", "space_group": "Pmn2_1", "property": "band gap", "method": {"name": "HSE06, without phonons or spin–orbit coupling, but for the values that name the coupling", "program": "dft"}, "notes": ["Coordinates of k are in the reciprocal axes of the conventional cell."], "values": {"band_gap_eV": 5.03, "gap_type": "indirect", "valence_top_at": "zone-boundary point k = (0, 0.5, 0)", "conduction_bottom_at": "Γ", "least_direct_gap_eV": 5.08, "least_direct_gap_at": "Γ", "band_gap_with_spin_orbit_eV": 5.03}, "structure": {"cell": {"a": 7.037, "b": 7.106, "c": 5.913}, "sites": [["K", "4b", 0.243, 0.1643, 0], ["Ca", "2a", 0, 0.3664, 0.4852], ["Ti", "2a", 0, 0.6622, 0.9792], ["O", "2a", 0, 0.4325, 0.1158], ["O", "2a", 0, 0.6296, 0.6766], ["O", "4b", 0.2203, 0.7916, 0.0472]], "relaxed_in": "r²SCAN", "starting_structure": "a calculated one from the Alexandria database"}, "ground_state": {"method": "r²SCAN", "program": "dft", "energy_above_hull_meV_per_atom": 83, "band_gap_eV": 4.05, "magnetic_order": "none"}, "notes_on_the_results": {"notes": ["Spin–orbit coupling doesn't change the gap in r²SCAN on this structure, and so is taken not to change HSE06's."], "on_the_method": {"known_error": "In our tests on 35 oxides of early transition metals to which it gave over 4 eV, HSE06's gap was always wider than the measured one, mostly an edge of absorption, by 1.0 eV on average."}}, "run_times": {"this_property": ["HSE06 single point (16 atoms, 16 k-points): 14 s on 16 vCPUs (AMD EPYC).", "r²SCAN+SOC single point with band energies (16 atoms, 36 k-points, with a search for the band edges over many further k-points): 2.4 min on 16 vCPUs (Intel Xeon).", "Together these used 42 vCPU-minutes.", "Of these, the runs added for a study of the band edges with spin–orbit coupling (methods run: r²SCAN+SOC) used 38 vCPU-minutes.", "A calculation may also rest on runs that weren't added for it."]}}